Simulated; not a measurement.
{"formula": "Sc2MgRh2", "space_group": "P4/mbm", "property": "electric field gradients and quadrupole couplings", "method": {"name": "r²SCAN", "program": "dft", "known_error": "In our tests on 74 crystals, 83 quadrupole couplings of various elements lay typically 10% from the measured ones, and within 25% four times in five, though small ones can be far off."}, "notes": ["The gradients are for atoms at rest. Vzz is the tensor's principal value of largest size. A coupling is the size of eQVzz/h, for the isotope's tabulated quadrupole moment Q (Stone, IAEA, INDC(NDS)-0833, 2021)."], "caution": "Some of these results are doubtful; see the notes after them.", "values": {"sites": {"Sc": {"Vzz_1e21_V_per_m2": 1.93, "asymmetry": 0.4, "Vzz_axis": "at right angles to c", "isotope": "45Sc", "quadrupole_coupling_size_MHz": 10.3, "highest_NQR_line_MHz": 2.17}, "Mg": {"Vzz_1e21_V_per_m2": 2.32, "asymmetry": 0.0, "isotope": "25Mg", "quadrupole_coupling_size_MHz": 11.2, "highest_NQR_line_MHz": 3.35}, "Rh": {"Vzz_1e21_V_per_m2": 4.93, "asymmetry": 0.11}}}, "structure": {"cell": {"a": 7.524, "c": 3.188}, "sites": [["Sc", "4g", 0.1521, 0.6521, 0], ["Mg", "2b", 0, 0, 0.5], ["Rh", "4h", 0.3541, 0.8541, 0.5]], "relaxed_in": "r²SCAN", "starting_structure": "a calculated one from the Alexandria database"}, "ground_state": {"method": "r²SCAN", "program": "dft", "energy_above_hull_meV_per_atom": 95, "magnetic_order": "none"}, "notes_on_the_results": {"notes": ["At Mg and Rh, a coarser mesh of k-points may change the gradient by up to a quarter, or by 0.04 × 10²¹ V/m² where it is small."]}, "run_times": {"this_property": ["r²SCAN single point with electric field gradients (10 atoms, 2,176 k-points): 12 s on 16 vCPUs (AMD EPYC).", "r²SCAN single point with electric field gradients (10 atoms, 1,000 k-points): 23 s on 4 vCPUs (AMD EPYC).", "Together these used 4.7 vCPU-minutes."]}}